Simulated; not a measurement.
{"formula": "Sb3SeI7", "space_group": "P3m1", "property": "orbital make-up of the electronic states", "method": {"name": "r²SCAN+rVV10, with Löwdin's projections of the states", "program": "our DFT code", "known_error": "In our tests on 61 crystals, our DFT code and VASP agreed within 0.05 eV on a centre and 1 point on a share nine times in ten, but another choice of orbitals often changes a share by 10 to 60% of itself, and typically moves a centre by 0.1 eV, or by 0.3 for an early metal's d and 0.7 for a metal's p."}, "notes": ["Our DFT code projects the states on free atoms' orbitals, made orthogonal by Löwdin's method, and our own script averages over energy, so counts and shares are approximate.", "A shell's centre is the mean energy of the middle 80% of its filled states, over all its element's atoms, and its marks are the means around their 10% and 90% points. Its count includes its share of the bonds, so a formally empty shell has one too.", "Energies are from the valence-band top, and states are counted down to −17 eV. A shell may have gaps between its marks, so its centre is a mean and needn't be a level. Weight in a distant band can pull a mark far out, and the centre too.", "The shares of the highest filled and the lowest empty state are means over any states that are degenerate with them. Those within 0.3 eV can differ, since a flatter band nearby can outweigh that state.", "The rest of the states lies in shells that aren't named, such as most elements' outer s, or in no orbital, as between the atoms.", "These states are calculated without spin–orbit coupling, which would split I 5p, Sb 5p and Se 4p.", "The remaining notes are on the crystal's structure and ground state.", "The gap of a halide in r²SCAN+rVV10 is typically 25 to 35% too narrow, by our tests.", "With spin–orbit coupling a gap in r²SCAN+rVV10 is usually too narrow, so it needn't be nearer the real one than the gap without."], "structure": {"cell": {"a": 8.45, "c": 6.867}, "sites": [["Sb", "3d", 0.1591, 0.8409, 0], ["Se", "1a", 0, 0, 0.2183], ["I", "1b", "1/3", "2/3", 0.7219], ["I", "3d", 0.5041, 0.4959, 0.2512], ["I", "3d", 0.8332, 0.1668, 0.7293]], "relaxed_in": "r²SCAN+rVV10", "starting_structure": "a calculated one from the Alexandria database"}, "values": {"filled_shells": {"Sb 5s": {"electrons_per_atom": 2.0, "centre_eV": -8.12, "lower_mark_eV": -11.9, "upper_mark_eV": -0.7}, "Sb 5p": {"electrons_per_atom": 2.4, "centre_eV": null, "lower_mark_eV": null, "upper_mark_eV": -2.2}, "Se 4p": {"electrons_per_atom": 4.4, "centre_eV": -2.33, "lower_mark_eV": null, "upper_mark_eV": -0.4}, "I 5p": {"electrons_per_atom": 5.2, "centre_eV": -1.81, "lower_mark_eV": -3.8, "upper_mark_eV": -0.5}}, "shares_within_0.3_eV_of_the_valence_band_top_percent": {"I 5p": 69, "Sb 5s": 15, "Se 4p": 14, "Sb 5p": 1, "the rest": 1}, "shares_within_0.3_eV_of_the_conduction_band_bottom_percent": {"Sb 5p": 63, "I 5p": 22, "Se 4p": 4, "the rest": 12}, "shares_of_the_highest_filled_state_percent": {"I 5p": 68, "Sb 5s": 16, "Se 4p": 15, "Sb 5p": 1, "the rest": 1}, "shares_of_the_lowest_empty_state_percent": {"Sb 5p": 66, "I 5p": 19, "Se 4p": 1, "the rest": 14}}, "ground_state": {"method": "r²SCAN+rVV10", "program": "our DFT code", "energy_above_hull_meV_per_atom": 16, "magnetic_order": "none"}, "notes_on_the_results": {"notes": ["Part of Sb 5p lies far down, among the s bands, which pull its lower mark down to −10.1 eV, and can pull its centre too, which comes out at −3.87 eV, so neither is given as a value.", "Part of Se 4p lies far down, among the s bands, which pull its lower mark down to −5.5 eV, so that isn't given as a value."]}, "run_times": {"this_property": ["Our DFT code, r²SCAN+rVV10 single point with density of states (11 atoms, 4×4×4 k-mesh, 8×8×8 k-mesh for the density of states): 46 s on 16 vCPUs (Intel Xeon)."]}}